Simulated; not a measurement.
{"formula": "BaIr2B2", "space_group": "I4/mmm", "property": "core-level binding energy in X-ray photoemission", "of": {"line": "Ir 4f7/2"}, "method": {"name": "HSE06 without the valence electrons' spin–orbit coupling, with a core electron lifted to the Fermi level on one atom in a supercell of 45 atoms, and the valence electrons relaxed (ΔSCF)", "program": "dft", "known_error": "In our tests without moments, this calculation in HSE06 put 15 measured lines of elements past Ti too low by 0.4 to 2.8 eV, so only differences between one element's crystals should be set against measurements."}, "notes": ["The energies are the calculation's own, with no measured line to set their scale. In the supercell, the DFT code's search for a lower state of the electrons was off. Satellites, vibrations and surfaces are left out."], "values": {"binding_energy_from_the_fermi_level_eV": 60.17, "counted_from": "the Fermi level"}, "structure": {"cell": {"a": 3.936, "c": 11.465}, "sites": [["Ba", "2a", 0, 0, 0], ["Ir", "4d", 0, 0.5, 0.25], ["B", "4e", 0, 0, 0.3174]], "relaxed_in": "r²SCAN", "starting_structure": "a calculated one from the Materials Project"}, "ground_state": {"method": "r²SCAN", "program": "dft", "energy_above_hull_meV_per_atom": 0, "magnetic_order": "none"}, "notes_on_the_results": {"notes": ["The same calculation in plain r²SCAN gives 61.16 eV. Part of that difference is the core's own, and alike in all of the element's crystals."]}, "run_times": {"this_property": ["HSE06 single point (5 atoms, 243 k-points): 18 s on 16 vCPUs (AMD EPYC).", "HSE06 ΔSCF core-level binding energy from a ground state and a spin-polarised core-hole run (45 atoms, 3×3×3 k-mesh): 20 min on 32 vCPUs (Intel Xeon).", "r²SCAN single point (5 atoms, 243 k-points): 4 s on 4 vCPUs (Intel Xeon).", "r²SCAN ΔSCF core-level binding energy from a ground state and a spin-polarised core-hole run (45 atoms, 3×3×3 k-mesh): 55 s on 16 vCPUs (AMD EPYC).", "Together these used 11 vCPU-hours."]}}